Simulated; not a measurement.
{"material": "Ba(110) on Mo-ended Mo₂B(001) (CuAl₂ structure)", "family": "metal films on borides", "design": {"metal": "Ba(110)", "substrate": "Mo2B(001):Mo"}, "interface": "Ba(110) on Mo-ended Mo₂B(001) (CuAl₂ structure)", "metal_structure": "bcc", "model": "A clean film on a clean face, at 0 K. It is strained to a common cell with at least six of its atoms to a layer, and never to a smaller one or a multiple of that, even where the two lattices match, so it usually meets the face at many different sites. The work of adhesion is the work to part them, or twice the metal's surface energy if that is less. The contact angle follows from it by the Young–Dupré equation.", "method": "r²SCAN+rVV10 with PAW at 450 eV, in the DFT code. The learned potential PET-MAD searched for the face's reconstruction and the film's placing, and DFT relaxed the lowest that it found, with the ceramic's lower half held and the film's outer layers rigid. There is no dipole correction. Each material's crystal and surface energy, and an insulator's band edges, were calculated once beforehand, and aren't among this design's timed runs.", "check_against_measurements": {"summary": "The work of adhesion was compared with published wetting, mostly read at second hand (Samsonov 1973, Passerone 2006 and 2007, and others). Nearly all is of liquid drops, whose works were divided by 0.78, the median ratio of the liquids' measured tensions to the calculated surface energies. On 18 pairs, changes were 1.21 J/m² off, against 1.36 for predicting none. All 18 were calculated to wet fully, though 13 were measured at over 90°, perhaps on oxidised faces. Each value is then twice the metal's surface energy, whatever the substrate. With one disputed pair, Cu on TiB₂, the method is no better than predicting no change. The height is unchecked. Those pairs are all on TiB₂, ZrB₂ and HfB₂, so the other borides are unchecked, as are films of Sb, Bi and compounds.", "properties": {"work of adhesion": {"bar": "missed, with an error in a change of 1.21 J/m² where at most 0.45 was allowed, and 55% of signs right where 80% were needed", "least_change_taken_as_resolved": "1.3 J/m²"}}}, "warnings": ["This face's ending names its highest atoms, or an ionic crystal's highest cation, which needn't make up its whole outer plane."], "work_of_adhesion_J_per_m2": 0.8, "work_to_part_J_per_m2": 1.91, "work_to_part_before_sides_relax_J_per_m2": 1.99, "work_to_part_by_PET_MAD_J_per_m2": 1.62, "given_back_as_sides_relax_J_per_m2": {"film": 0.05, "ceramic": 0.03}, "contact_angle_degrees": 0, "metal_surface_energy_J_per_m2": 0.4, "ceramic_surface_energy_mean_of_both_faces_J_per_m2": 3.36, "first_layer_above_highest_ceramic_atom_angstrom": 2.87, "first_layer_to_nearest_ceramic_atom": {"Ba–Mo": {"least_angstrom": 3.1, "mean_angstrom": 3.28, "film_atoms": 7, "film_atoms_near_the_least": 6, "near_means_within_angstrom": 0.35}, "Ba–B": {"least_angstrom": 3.48, "mean_angstrom": 4.1, "film_atoms": 7, "film_atoms_near_the_least": 3, "near_means_within_angstrom": 0.35}}, "in_the_top_angstrom_of_a_cell_of_the_bare_face": "4 Mo and 1 B", "area_angstrom2": 122.3, "film_principal_strains": [0.0369, -0.0501], "angle_as_laid_between_film_shortest_in_plane_bond_and_face_shortest_repeat_degrees": 21.8, "k_mesh": [3, 3, 1], "crystals": ["Mo₂B is indexed in I4/mcm, with a = 5.530 Å, c = 4.740 Å, as DFT relaxed it. It started from the Crystallography Open Database's entry 1511240, which PET-MAD relaxed first."], "structure_relaxed_by_PET_MAD": {"cell_angstrom": [[-11.06, 0.0, 0.0], [-5.53, -11.06, 0.0], [0.0, 0.0, 32.558]], "elements": ["Mo", "Mo", "Mo", "Mo", "Mo", "Mo", "Mo", "Mo", "Mo", "Mo", "Mo", "Mo", "Mo", "Mo", "Mo", "Mo", "B", "B", "B", "B", "B", "B", "B", "B", "Mo", "Mo", "Mo", "Mo", "Mo", "Mo", "Mo", "Mo", "Mo", "Mo", "Mo", "Mo", "Mo", "Mo", "Mo", "Mo", "B", "B", "B", "B", "B", "B", "B", "B", "Mo", "Mo", "Mo", "Mo", "Mo", "Mo", "Mo", "Mo", "Mo", "Mo", "Mo", "Mo", "Mo", "Mo", "Mo", "Mo", "B", "B", "B", "B", "B", "B", "B", "B", "Mo", "Mo", "Mo", "Mo", "Mo", "Mo", "Mo", "Mo", "Mo", "Mo", "Mo", "Mo", "Mo", "Mo", "Mo", "Mo", "B", "B", "B", "B", "B", "B", "B", "B", "Ba", "Ba", "Ba", "Ba", "Ba", "Ba", "Ba", "Ba", "Ba", "Ba", "Ba", "Ba", "Ba", "Ba", "Ba", "Ba", "Ba", "Ba", "Ba", "Ba", "Ba", "Ba", "Ba", "Ba", "Ba", "Ba", "Ba", "Ba"], "positions_angstrom": [[-7.522, -6.57, 13.281], [-13.025, -6.571, 13.297], [-1.923, -1.046, 13.293], [-7.52, -1.026, 13.256], [-9.998, -7.581, 13.275], [-4.489, -7.466, 13.294], [-4.468, -2.004, 13.302], [-10.041, -1.949, 13.216], [-9.063, -10.045, 13.254], [-14.66, -10.023, 13.297], [-3.55, -4.499, 13.303], [-9.054, -4.492, 13.281], [-6.551, -9.126, 13.213], [-12.121, -9.072, 13.302], [-12.101, -3.606, 13.295], [-6.587, -3.496, 13.276], [-8.285, -8.294, 11.841], [-13.834, -8.298, 11.876], [-2.758, -2.767, 11.876], [-8.305, -2.766, 11.842], [-11.02, -5.562, 12.545], [-5.559, -5.508, 12.547], [-11.057, -11.067, 12.524], [-5.528, -11.066, 12.512], [-10.174, -9.277, 10.957], [-15.694, -9.274, 10.952], [-4.635, -3.752, 10.967], [-10.173, -3.755, 10.947], [-7.325, -10.177, 10.935], [-12.838, -10.165, 10.958], [-12.839, -4.643, 10.967], [-7.313, -4.644, 10.951], [-6.417, -7.304, 10.949], [-11.954, -7.308, 10.967], [-0.896, -1.788, 10.952], [-6.417, -1.782, 10.959], [-9.278, -6.418, 10.952], [-3.752, -6.42, 10.969], [-3.754, -0.9, 10.958], [-9.268, -0.884, 10.938], [-8.295, -8.293, 9.892], [-13.823, -8.291, 9.906], [-2.765, -2.771, 9.904], [-8.293, -2.768, 9.893], [-11.063, -5.534, 9.656], [-5.526, -5.528, 9.658], [-5.53, -0.001, 9.659], [0.0, -0.001, 9.658], [-7.358, -6.468, 8.545], [-12.888, -6.468, 8.545], [-1.828, -0.938, 8.545], [-7.358, -0.938, 8.545], [-10.123, -7.358, 8.545], [-4.593, -7.358, 8.545], [-4.593, -1.828, 8.545], [-10.123, -1.828, 8.545], [-9.233, -10.123, 8.545], [-14.763, -10.123, 8.545], [-3.702, -4.593, 8.545], [-9.233, -4.593, 8.545], [-6.468, -9.233, 8.545], [-11.998, -9.233, 8.545], [-11.998, -3.702, 8.545], [-6.468, -3.702, 8.545], [-11.06, -5.53, 7.391], [-5.53, -5.53, 7.391], [-5.53, -0.0, 7.391], [-11.06, -0.0, 7.391], [-8.295, -8.295, 7.383], [-13.825, -8.295, 7.383], [-2.765, -2.765, 7.383], [-8.295, -2.765, 7.383], [-10.131, -9.222, 6.202], [-15.661, -9.222, 6.202], [-4.601, -3.692, 6.202], [-10.131, -3.692, 6.202], [-7.368, -10.131, 6.202], [-12.898, -10.131, 6.202], [-12.898, -4.601, 6.202], [-7.368, -4.601, 6.202], [-6.459, -7.368, 6.202], [-11.989, -7.368, 6.202], [-0.929, -1.838, 6.202], [-6.459, -1.838, 6.202], [-9.222, -6.459, 6.202], [-3.692, -6.459, 6.202], [-3.692, -0.929, 6.202], [-9.222, -0.929, 6.202], [-8.295, -8.295, 5.5], [-13.825, -8.295, 5.5], [-2.765, -2.765, 5.5], [-8.295, -2.765, 5.5], [-11.06, -5.53, 5.506], [-5.53, -5.53, 5.506], [-5.53, -0.0, 5.506], [-11.06, -0.0, 5.506], [-25.905, -12.807, 16.129], [-18.92, -14.043, 16.227], [-22.61, -16.056, 15.988], [-19.63, -19.07, 16.235], [-27.105, -17.085, 15.942], [-23.757, -20.305, 16.093], [-22.098, -11.038, 15.882], [-14.075, -10.38, 19.97], [-18.028, -11.91, 19.963], [-22.063, -13.497, 19.868], [-18.892, -16.641, 19.919], [-25.983, -15.112, 19.899], [-22.803, -18.283, 19.974], [-26.795, -19.815, 19.871], [-25.605, -12.719, 23.516], [-18.494, -14.299, 23.516], [-22.444, -15.879, 23.516], [-19.284, -19.039, 23.516], [-26.395, -17.459, 23.516], [-23.234, -20.619, 23.516], [-21.654, -11.139, 23.516], [-14.149, -10.349, 27.058], [-18.099, -11.929, 27.058], [-22.05, -13.509, 27.058], [-18.889, -16.669, 27.058], [-26.0, -15.089, 27.058], [-22.84, -18.249, 27.058], [-26.79, -19.829, 27.058]]}, "structure_relaxed_by_DFT": {"cell_angstrom": [[-11.06, 0.0, 0.0], [-5.53, -11.06, 0.0], [0.0, 0.0, 32.558]], "elements": ["Mo", "Mo", "Mo", "Mo", "Mo", "Mo", "Mo", "Mo", "Mo", "Mo", "Mo", "Mo", "Mo", "Mo", "Mo", "Mo", "B", "B", "B", "B", "B", "B", "B", "B", "Mo", "Mo", "Mo", "Mo", "Mo", "Mo", "Mo", "Mo", "Mo", "Mo", "Mo", "Mo", "Mo", "Mo", "Mo", "Mo", "B", "B", "B", "B", "B", "B", "B", "B", "Mo", "Mo", "Mo", "Mo", "Mo", "Mo", "Mo", "Mo", "Mo", "Mo", "Mo", "Mo", "Mo", "Mo", "Mo", "Mo", "B", "B", "B", "B", "B", "B", "B", "B", "Mo", "Mo", "Mo", "Mo", "Mo", "Mo", "Mo", "Mo", "Mo", "Mo", "Mo", "Mo", "Mo", "Mo", "Mo", "Mo", "B", "B", "B", "B", "B", "B", "B", "B", "Ba", "Ba", "Ba", "Ba", "Ba", "Ba", "Ba", "Ba", "Ba", "Ba", "Ba", "Ba", "Ba", "Ba", "Ba", "Ba", "Ba", "Ba", "Ba", "Ba", "Ba", "Ba", "Ba", "Ba", "Ba", "Ba", "Ba", "Ba"], "positions_angstrom": [[-7.513, -6.568, 13.236], [-13.006, -6.528, 13.23], [-1.909, -0.99, 13.235], [-7.493, -1.05, 13.244], [-10.074, -7.538, 13.199], [-4.457, -7.457, 13.272], [-4.455, -1.962, 13.26], [-10.113, -1.937, 13.166], [-9.085, -10.021, 13.238], [-14.683, -10.076, 13.239], [-3.56, -4.538, 13.232], [-9.081, -4.493, 13.237], [-6.474, -9.114, 13.144], [-12.148, -9.135, 13.257], [-12.12, -3.621, 13.25], [-6.52, -3.547, 13.188], [-8.281, -8.294, 11.865], [-13.835, -8.304, 11.892], [-2.752, -2.756, 11.887], [-8.316, -2.764, 11.869], [-11.034, -5.544, 12.411], [-5.543, -5.533, 12.415], [-11.052, -11.07, 12.483], [-5.529, -11.062, 12.3], [-10.153, -9.28, 10.95], [-15.673, -9.276, 10.903], [-4.614, -3.753, 10.922], [-10.161, -3.76, 10.928], [-7.328, -10.158, 10.907], [-12.828, -10.153, 10.929], [-12.833, -4.617, 10.922], [-7.312, -4.624, 10.912], [-6.428, -7.302, 10.932], [-11.974, -7.307, 10.917], [-0.913, -1.786, 10.902], [-6.441, -1.78, 10.947], [-9.276, -6.435, 10.917], [-3.757, -6.446, 10.924], [-3.762, -0.909, 10.928], [-9.265, -0.904, 10.908], [-8.299, -8.291, 9.861], [-13.816, -8.295, 9.868], [-2.774, -2.766, 9.868], [-8.293, -2.769, 9.861], [-11.06, -5.532, 9.655], [-5.528, -5.528, 9.657], [-5.53, 0.0, 9.662], [0.001, 0.0, 9.659], [-7.358, -6.468, 8.545], [-12.888, -6.468, 8.545], [-1.828, -0.938, 8.545], [-7.358, -0.938, 8.545], [-10.123, -7.358, 8.545], [-4.593, -7.358, 8.545], [-4.593, -1.828, 8.545], [-10.123, -1.828, 8.545], [-9.233, -10.123, 8.545], [-14.763, -10.123, 8.545], [-3.702, -4.593, 8.545], [-9.233, -4.593, 8.545], [-6.468, -9.233, 8.545], [-11.998, -9.233, 8.545], [-11.998, -3.702, 8.545], [-6.468, -3.702, 8.545], [-11.06, -5.53, 7.391], [-5.53, -5.53, 7.391], [-5.53, -0.0, 7.391], [-11.06, -0.0, 7.391], [-8.295, -8.295, 7.383], [-13.825, -8.295, 7.383], [-2.765, -2.765, 7.383], [-8.295, -2.765, 7.383], [-10.131, -9.222, 6.202], [-15.661, -9.222, 6.202], [-4.601, -3.692, 6.202], [-10.131, -3.692, 6.202], [-7.368, -10.131, 6.202], [-12.898, -10.131, 6.202], [-12.898, -4.601, 6.202], [-7.368, -4.601, 6.202], [-6.459, -7.368, 6.202], [-11.989, -7.368, 6.202], [-0.929, -1.838, 6.202], [-6.459, -1.838, 6.202], [-9.222, -6.459, 6.202], [-3.692, -6.459, 6.202], [-3.692, -0.929, 6.202], [-9.222, -0.929, 6.202], [-8.295, -8.295, 5.5], [-13.825, -8.295, 5.5], [-2.765, -2.765, 5.5], [-8.295, -2.765, 5.5], [-11.06, -5.53, 5.506], [-5.53, -5.53, 5.506], [-5.53, -0.0, 5.506], [-11.06, -0.0, 5.506], [-25.778, -12.762, 16.246], [-18.865, -14.048, 16.305], [-22.536, -16.095, 15.988], [-19.515, -19.119, 16.312], [-26.973, -17.128, 16.006], [-23.564, -20.513, 16.183], [-21.975, -11.044, 15.96], [-14.207, -10.33, 19.983], [-18.121, -11.897, 19.977], [-22.117, -13.467, 19.88], [-18.926, -16.64, 19.947], [-26.051, -15.092, 19.942], [-22.874, -18.22, 19.947], [-26.825, -19.822, 19.847], [-25.616, -12.706, 23.533], [-18.506, -14.286, 23.533], [-22.456, -15.866, 23.533], [-19.296, -19.026, 23.533], [-26.406, -17.446, 23.533], [-23.246, -20.606, 23.533], [-21.666, -11.126, 23.533], [-14.161, -10.336, 27.075], [-18.111, -11.916, 27.075], [-22.061, -13.496, 27.075], [-18.901, -16.656, 27.075], [-26.011, -15.076, 27.075], [-22.851, -18.236, 27.075], [-26.801, -19.816, 27.075]]}, "work_of_adhesion_is_capped": "The calculated work to part is larger than the metal's own work of cohesion, so the work of adhesion is the latter. The work to part is the interface's, and a margin of under about 0.1 J/m² doesn't settle which would break first.", "run_times": ["search of a film's placings with PET-MAD (124 atoms): 207 s on 16 vCPUs (AMD EPYC).", "r²SCAN+rVV10 relaxation of a slab, 5 runs (28 to 124 atoms): 19 to 379 s each on 16 vCPUs (AMD EPYC)."]}